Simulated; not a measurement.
{"formula": "LaMg2AuGa", "space_group": "I4mm", "property": "electric field gradients and quadrupole couplings", "method": {"name": "r²SCAN", "program": "dft", "known_error": "These runs use's own PAW data, which differ from the ground state's."}, "notes": ["The gradients are for atoms at rest. Vzz is the tensor's principal value of largest size. A coupling is the size of eQVzz/h, for the isotope's tabulated quadrupole moment Q (Stone, IAEA, INDC(NDS)-0833, 2021).", "Spin–orbit coupling is left out, which can move the gradients at and beside Au. In our tests it moved some heavy elements' by next to nothing, and Bi's in Bi₂Se₃ by over half."], "caution": "Some of these results are doubtful; see the notes after them.", "structure": {"cell": {"a": 4.424, "c": 11.771}, "sites": [["La", "2a", 0, 0, 0], ["Mg", "4b", 0, 0.5, 0.2414], ["Au", "2a", 0, 0, 0.3788], ["Ga", "2a", 0, 0, 0.5961]], "relaxed_in": "r²SCAN", "starting_structure": "a calculated one from the Open Quantum Materials Database"}, "values": {"sites": {"La": {"Vzz_1e21_V_per_m2": 11.9, "asymmetry": 0.0, "isotope": "139La", "quadrupole_coupling_size_MHz": 59.2, "highest_NQR_line_MHz": 12.7}, "Mg": {"Vzz_1e21_V_per_m2": 0.47, "asymmetry": 0.65, "isotope": "25Mg", "quadrupole_coupling_size_MHz": 2.27, "highest_NQR_line_MHz": 0.636}, "Au": {"Vzz_1e21_V_per_m2": -10.1, "asymmetry": 0.0, "Vzz_axis": "along c (towards a neighbouring Ga)", "isotope": "197Au", "quadrupole_coupling_size_MHz": 134, "highest_NQR_line_MHz": 67.1}, "Ga": {"Vzz_1e21_V_per_m2": 2.86, "asymmetry": 0.0, "isotope": "69Ga", "quadrupole_coupling_size_MHz": 11.8, "highest_NQR_line_MHz": 5.91}}}, "ground_state": {"method": "r²SCAN", "program": "dft", "energy_above_hull_meV_per_atom": 35, "magnetic_order": "none"}, "notes_on_the_results": {"notes": ["By Löwdin's projections in the DFT code, Au's d orbitals hold 9.71 electrons, and dxy + dx²−y² − (dxz + dyz)/2 − dz² is +0.03, with z along the axis of Vzz. These counts move charge from anions to cations, so they compare only between sites with like neighbours, and to about 0.03 electron. A positive imbalance makes Vzz more positive, but uneven p orbitals, which aren't counted, often outweigh it.", "The gradient at Au is less sure than the known error says. Those of linear gold(I) were 11 to 38% too small, and those of square-planar gold(III) up to 1.9 mm/s off, most of all where the measured one is near zero.", "At La, Mg and Ga, a coarser mesh of k-points may change the gradient by up to a quarter, or by 0.04 × 10²¹ V/m² where it is small."]}, "run_times": {"this_property": ["r²SCAN single point with electric field gradients (5 atoms, 4,000 k-points): 1.9 min on 4 vCPUs (Intel Xeon).", "r²SCAN single point with electric field gradients on a coarser k-mesh as a check (5 atoms, 1,600 k-points): 30 s on 4 vCPUs (Intel Xeon).", "r²SCAN single point (5 atoms, 864 k-points): 22 s on 4 vCPUs (AMD EPYC).", "Together these used 11 vCPU-minutes."]}}